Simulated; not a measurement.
{"formula": "C8H14O10", "space_group": "P2_1/c", "property": "relaxed structure and formation energy", "method": {"name": "r²SCAN+rVV10", "program": "dft", "known_error": "On molecular and organic crystals with hydrogen in our tests, none with a Hubbard U, it put 14 formation energies 0.1 eV per atom below their measured enthalpies, and made volumes 5% too small, on average. Its competing phases and elements may have used any of our builds. Put on one zero, their energies agreed within 0.13 meV per atom in nine of ten, but about one magnetic run in fifty ended in another state."}, "notes": ["The hull is built from a list of measured and predicted phases of these elements, in the same method. Most of those were relaxed by a learned potential and then loosely by DFT, which in a few left the potential's cell as it was.", "The formation energy leaves out zero-point energy, which matters with so much hydrogen.", "The cohesive energy is relative to free atoms, and not to free molecules.", "An organic compound can lie far above the hull and still keep, since its bonds change only over high barriers.", "The groups are judged by their atoms' distances, and leave out bonds to metals.", "A label such as C1 counts that element's sites, in the structure's order.", "The formation energy is relative to graphite, H₂ molecules and O₂ molecules.", "Our list of phases has no other structure of this formula, so none was compared.", "In a crystal of molecules, the gap in r²SCAN+rVV10 was typically 35 to 45% narrower than by G₀W₀ in our tests."], "values": {"formation_energy_eV_per_atom": -0.809, "energy_above_hull_meV_per_atom": 86, "cohesive_energy_eV_per_atom": 4.65, "band_gap_eV": 5.32, "gap_is_direct": false, "least_direct_gap_eV": 5.34, "density_g_per_cm3": 1.69, "volume_Å3_per_atom": 8.3, "magnetic_order": "none", "covalent_groups_of_non_metals_per_formula_unit": {"C8H10O8": 1, "H2O": 2}, "dimensions_of_bonding": 0, "is_polar": false, "nearest_neighbours_Å": {"H–O": 0.98, "C–H": 1.09, "C–O": 1.22}, "neighbours": {"C1 and C4": "2 O at 1.22 to 1.31 Å (123° apart) and 1 C at 1.50 to 1.52 Å", "C2": "1 H at 1.09 Å and 3 C (2 at 1.52 and 1 at 1.55 Å)", "C3": "2 H at 1.09 and 1.10 Å (106° apart) and 2 C at 1.50 and 1.52 Å (C–C–C 113°)", "H1, H2 and H5": "1 C at 1.09 to 1.10 Å", "H3, H4, H6 and H7": "1 O at 0.98 to 1.02 Å, facing 1 O at 1.59 to 1.73 Å (O–H···O 171 to 179°)", "O1 and O5": "1 H at 1.00 to 1.02 Å and 1 C at 1.31 Å", "O2 and O4": "1 C at 1.22 Å", "O3": "2 H at 0.98 Å (106° apart)"}, "lowest_mixture_of_other_formulas": [{"formula": "H2O", "space_group": "R-3", "share_of_atoms": 0.656, "formation_energy_eV_per_atom": -1.067, "structure_is_from": "the Materials Project"}, {"formula": "C", "share_of_atoms": 0.203}, {"formula": "CO2", "space_group": "Pa-3", "share_of_atoms": 0.141, "formation_energy_eV_per_atom": -1.384, "structure_is_from": "the Materials Project"}], "energy_above_that_mixture_meV_per_atom": 86}, "structure": {"cell": {"a": 7.24, "b": 9.16, "c": 8.535, "beta": 110.24}, "sites": [["C", "4e", 0.0534, 0.077, 0.2192], ["C", "4e", 0.0701, 0.5218, 0.4528], ["C", "4e", 0.2129, 0.6408, 0.5467], ["C", "4e", 0.3535, 0.6869, 0.461], ["H", "4e", 0.1503, 0.0751, 0.9375], ["H", "4e", 0.1343, 0.7369, 0.5664], ["H", "4e", 0.1603, 0.0284, 0.4499], ["H", "4e", 0.2355, 0.1743, 0.6567], ["H", "4e", 0.3036, 0.6023, 0.671], ["H", "4e", 0.3363, 0.0207, 0.7035], ["H", "4e", 0.466, 0.1617, 0.542], ["O", "4e", 0.0697, 0.5151, 0.841], ["O", "4e", 0.1327, 0.1968, 0.2426], ["O", "4e", 0.3053, 0.0977, 0.6184], ["O", "4e", 0.3883, 0.6151, 0.3536], ["O", "4e", 0.4387, 0.6873, 0.0157]], "relaxed_in": "r²SCAN+rVV10", "before_relaxation": {"source": "a measured one from the Crystallography Open Database", "space_group": "P2_1/c", "cell": {"a": 7.467, "b": 9.338, "c": 8.841, "beta": 109.6}, "sites": [["C", "4e", 0.0554, 0.079, 0.2107], ["C", "4e", 0.0664, 0.5216, 0.4521], ["C", "4e", 0.2084, 0.6364, 0.5416], ["C", "4e", 0.3454, 0.6793, 0.4578], ["H", "4e", 0.136, 0.063, 0.9367], ["H", "4e", 0.1387, 0.7205, 0.5547], ["H", "4e", 0.147, 0.0263, 0.4186], ["H", "4e", 0.2639, 0.1616, 0.6518], ["H", "4e", 0.2799, 0.6009, 0.6479], ["H", "4e", 0.3321, 0.0309, 0.6725], ["H", "4e", 0.4868, 0.1808, 0.5327], ["O", "4e", 0.0724, 0.5098, 0.8302], ["O", "4e", 0.1322, 0.1943, 0.2303], ["O", "4e", 0.3064, 0.0968, 0.609], ["O", "4e", 0.3704, 0.6137, 0.3491], ["O", "4e", 0.4364, 0.7022, 0.0167]]}}, "measured": ["Measured at an unlisted temperature: a = 7.467 Å, b = 9.338 Å, c = 8.841 Å and β = 109.60° (Cheng et al., Acta Crystallographica E, 2009; COD 2221322). The relaxed volume is 8.6% smaller. In the measured cell, the relaxed fractional coordinates put every atom but H within 0.15 Å of its measured place, and every H within 0.29 Å. A measured place of H is often rough, above all where it was found with X-rays, which hardly see H and put it too near the atom that it is bonded to."], "notes_on_the_results": {"notes": ["DFT reaches this structure both by itself and after a learned potential has taken the relaxation's first steps. No distortion of lower symmetry was looked for, except any that an order of spins or orbitals brings, so the crystal may be unstable against one.", "Its volume ends 9% smaller than in the measured structure from which it began. The calculation leaves out thermal and zero-point expansion.", "The strongest bonds, judged by their lengths, form separate C₈H₁₀O₈ and H₂O groups, and the shortest contact between those is H–O at 1.59 Å. Between atoms other than H it is O–O at 2.61 Å.", "No moments survive from a start with parallel spins.", "The band gap is indirect, from Γ to a point near k = (0.11, 0.04, −0.48). The least direct gap lies at a point near k = (0.09, 0.04, −0.35). Here k is in the reciprocal axes of the conventional cell."]}, "run_times": {"relaxation_and_ground_state": ["The learned potential PET-MAD, first guess at the structure, which DFT may not use (64 atoms): 20 s on 4 vCPUs (Intel Xeon).", "r²SCAN+rVV10 single point, 2 runs (64 atoms, 20 k-points, spin-polarised): 14 s each on 16 vCPUs (AMD EPYC).", "r²SCAN+rVV10 relaxation, 3 runs (64 atoms): from 16 s (72 k-points, 2 steps) to 23 s (20 k-points, 12 steps) on 16 vCPUs (AMD EPYC), summing to 59 s.", "r²SCAN+rVV10 single point with band energies, 3 runs (64 atoms, 20 k-points): from 14 s (bands at 27 k-points) to 23 s (bands at 71 k-points) on 16 vCPUs (AMD EPYC), summing to 56 s.", "Together these used 39 vCPU-minutes."]}}